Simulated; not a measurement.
{"material": "P6₃/mmc Ti(0001) on Pnnm CuSe₂(010)", "family": "joints between two conductors", "design": {"substrate": "CuSe2", "film": "Ti", "fit": 1}, "method": "One abrupt interface between two stoichiometric slabs in vacuum, at 0 K, with the film strained to the substrate. Indices are on the axes of each space group's standard setting. Each crystal was relaxed beforehand in r²SCAN+rVV10 in VASP. The learned potential PET-MAD ranked its faces and endings, and with D3 chose the arrangement, and but for magnetic metals and some other magnets set the film's thinning and inner displacements and each slab's far face, which DFT holds as they are. r²SCAN+rVV10 in our DFT code (PAW, 480 eV, dipole correction) relaxed up to 6 Å on each side of the interface, and the same atoms of each slab alone, for up to three pairs of endings. The values are those of the pair with the highest work of separation less the cost of its two cuts, which is the potential's less what the bare slabs gain in DFT.", "check_against_measurements": {"summary": "The works were compared with published values for 30 pairs. The 6 pairs of solid elements, whose values rest on estimated surface energies, were 0.27 J/m² off (root mean square), but the 24 of a metal on a carbide, nitride or boride, mostly measured as liquid drops and then raised by 28% (the median by which the solid metals' calculated surface energies exceed their liquids' measured surface tensions), were 1.3 J/m² too high on average, and their differences hardly beat predicting none (1.15 against 1.26 J/m²). The work functions of 41 faces, nearly all of elements, were 0.31 eV off, and 0.11 eV too low on average. Works between other compounds, and the distance, are unchecked. About a fifth of the library was added after this comparison: most of its magnets, ordered alloys and semimetals, every crystal of over 24 atoms, and those with Pr, Nd or a noble gas.", "properties": {"work of separation": {"bar": "missed, with an error in a change of 1.18 J/m², against a bar of 0.45 and 1.44 for predicting no change", "least_change_taken_as_resolved": "1.45 J/m²"}, "contact potential": {"bar": "missed, with an error in a change of 0.41 eV, against a bar of 0.30 and 0.82 for predicting no change", "least_change_taken_as_resolved": "0.45 eV"}}}, "warnings": ["Nothing tests how far the two crystals would react in time, or whether this interface could be grown. Other faces, endings or oxygen contents can give very different values."], "caution": "Some of these results are doubtful; see the notes after them.", "substrate": {"formula": "CuSe2", "space_group": "Pnnm", "lattice_lengths_A": [5.006, 6.195, 3.737], "face": "(010)", "cells_in_the_ending": 1, "outer_planes_before_relaxing": "Se, Cu at 0.7 Å, Se at 1.4 Å", "on_the_relaxed_bare_face": "each element's outermost atom lies at a depth of 0.0 Å for Se and 0.9 Å for Cu", "bare_work_function_eV": 5.21}, "film": {"formula": "Ti", "space_group": "P6_3/mmc", "lattice_lengths_A": [2.93, 2.93, 4.638], "face": "(0001)", "cells_in_the_ending": 1, "outer_planes_before_relaxing": "Ti, Ti at 2.3 Å", "note": "The lattice lengths are the unstrained crystal's, and the bare levels the strained film's.", "bare_work_function_eV": 4.67}, "fit": "10 cells of Ti(0001) on 4 of CuSe₂(010), with [1-100] along [100], in 74.8 Å² and 98 atoms; the film is strained by +2.0% and −1.4% in the plane and −0.2% along its normal", "values": {"work_of_separation_J_per_m2": 4.17, "shortest_distance_across_A": 2.44, "contact_potential_eV": -0.54}, "standard_errors": {}, "definitions": {"work_of_separation_J_per_m2": "The energy to part the interface into two relaxed slabs, with the film still strained.", "shortest_distance_across_A": "The shortest distance between an atom of the substrate and one of the film.", "contact_potential_eV": "The film's work function less the substrate's, on the bare faces that join."}, "search": ["the learned potential PET-MAD, with D3's dispersion, relaxed 32 placings, and has a work of separation of 4.48 J/m² for this one", "CuSe₂ ends, before relaxing and in one cell of its face, in Se, Cu at 0.7 Å, Se at 1.4 Å", "Ti ends, before relaxing and in one cell of its face, in Ti, Ti at 2.3 Å"], "other_endings": [], "bonding": "shortest distance across 2.44 Å (Ti–Se, the film's atom first); contacts within 1.17 times their covalent radii and 0.7 Å of both atoms' shortest: Ti–Se 38.8 per nm² at 2.44–2.88 Å, Ti–Cu 4.0 per nm² at 2.90–3.03 Å", "structure": {"cell_A": [[0.0, 5.006, 0.0], [-14.949, 0.0, 0.0], [0.0, 0.0, 35.84]], "symbols": "Se Cu Se Se Cu Se Se Cu Se Se Cu Se Se Cu Se Se Cu Se Se Cu Se Se Cu Se Se Cu Se Se Cu Se Se Cu Se Se Cu Se Se Cu Se Se Cu Se Se Cu Se Se Cu Se Ti Ti Ti Ti Ti Ti Ti Ti Ti Ti Ti Ti Ti Ti Ti Ti Ti Ti Ti Ti Ti Ti Ti Ti Ti Ti Ti Ti Ti Ti Ti Ti Ti Ti Ti Ti Ti Ti Ti Ti Ti Ti Ti Ti Ti Ti Ti Ti Ti Ti", "substrate_atoms": 48, "positions_from_the_learned_potential_A": [[-11.22, 3.91, 6.82], [-9.35, 2.55, 7.73], [-11.22, 0.89, 8.09], [-9.35, 3.47, 10.01], [-11.22, 0.02, 10.64], [-9.35, 1.56, 11.37], [-11.2, 4.1, 13.1], [-9.35, 2.55, 13.63], [-11.19, 1.04, 14.45], [-9.07, 3.18, 16.75], [-10.87, 4.69, 16.31], [-7.15, 0.8, 18.56], [-7.48, 3.91, 6.82], [-5.61, 2.55, 7.73], [-7.48, 0.89, 8.09], [-5.61, 3.47, 10.01], [-7.48, 0.02, 10.64], [-5.61, 1.56, 11.37], [-7.48, 4.14, 13.15], [-5.59, 2.64, 13.58], [-7.45, 1.13, 14.44], [-3.25, 0.54, 18.02], [-7.9, 0.14, 16.44], [-5.3, 3.12, 18.19], [-3.75, 3.91, 6.82], [-1.88, 2.55, 7.73], [-3.74, 0.89, 8.09], [-1.87, 3.47, 10.01], [-3.74, 0.02, 10.64], [-1.87, 1.56, 11.37], [-3.77, 4.26, 13.3], [-1.99, 2.58, 13.65], [-3.8, 1.27, 14.59], [-1.22, 3.07, 18.01], [-1.87, 1.35, 16.09], [-14.27, 0.78, 18.67], [-0.01, 3.91, 6.82], [-13.09, 2.55, 7.73], [-0.01, 0.89, 8.09], [-13.09, 3.47, 10.01], [-0.01, 0.02, 10.64], [-13.08, 1.56, 11.37], [-0.06, 3.98, 13.25], [-13.09, 2.5, 13.67], [-14.89, 0.85, 14.77], [-12.64, 3.19, 16.74], [-14.63, 4.54, 16.65], [-10.75, 0.91, 18.33], [-3.28, 2.23, 29.02], [-1.78, 1.44, 26.85], [-3.27, 2.21, 24.5], [-1.92, 1.39, 22.21], [-3.28, 2.38, 19.66], [-6.27, 2.23, 29.02], [-4.77, 1.44, 26.85], [-6.26, 2.21, 24.5], [-4.63, 1.42, 22.23], [-6.15, 2.22, 20.43], [-4.78, 4.73, 29.02], [-3.27, 3.94, 26.85], [-4.77, 4.71, 24.5], [-3.25, 3.89, 22.01], [-4.9, 4.88, 19.83], [-9.26, 2.23, 29.02], [-7.76, 1.44, 26.85], [-9.25, 2.21, 24.5], [-7.87, 1.35, 22.44], [-9.08, 0.96, 20.13], [-7.77, 4.73, 29.02], [-6.26, 3.94, 26.85], [-7.76, 4.71, 24.5], [-6.31, 4.14, 22.21], [-7.84, 3.42, 18.88], [-12.25, 2.23, 29.02], [-10.75, 1.44, 26.85], [-12.24, 2.21, 24.5], [-10.71, 1.21, 22.33], [-12.34, 0.97, 20.18], [-10.76, 4.73, 29.02], [-9.25, 3.94, 26.85], [-10.75, 4.71, 24.5], [-9.19, 3.62, 21.64], [-10.75, 3.42, 19.04], [-0.29, 2.23, 29.02], [-13.74, 1.44, 26.85], [-0.28, 2.21, 24.5], [-13.62, 1.38, 22.44], [-0.44, 2.21, 20.4], [-13.75, 4.73, 29.02], [-12.24, 3.94, 26.85], [-13.74, 4.71, 24.5], [-12.24, 3.65, 21.72], [-13.63, 3.37, 18.98], [-1.79, 4.73, 29.02], [-0.28, 3.94, 26.85], [-1.78, 4.71, 24.5], [-0.22, 4.14, 22.19], [-1.61, 4.84, 19.79]], "relaxed_positions_A": [[-11.22, 3.91, 6.82], [-9.35, 2.55, 7.73], [-11.22, 0.89, 8.09], [-9.35, 3.47, 10.01], [-11.22, 0.02, 10.64], [-9.35, 1.56, 11.37], [-11.19, 4.13, 13.12], [-9.34, 2.55, 13.62], [-11.19, 1.08, 14.46], [-9.06, 3.17, 16.79], [-10.84, 4.68, 16.28], [-7.18, 0.83, 18.54], [-7.48, 3.91, 6.82], [-5.61, 2.55, 7.73], [-7.48, 0.89, 8.09], [-5.61, 3.47, 10.01], [-7.48, 0.02, 10.64], [-5.61, 1.56, 11.37], [-7.47, 4.13, 13.14], [-5.59, 2.63, 13.58], [-7.44, 1.13, 14.44], [-3.26, 0.6, 18.03], [-7.88, 0.1, 16.42], [-5.3, 3.18, 18.17], [-3.75, 3.91, 6.82], [-1.88, 2.55, 7.73], [-3.74, 0.89, 8.09], [-1.87, 3.47, 10.01], [-3.74, 0.02, 10.64], [-1.87, 1.56, 11.37], [-3.74, 4.21, 13.31], [-1.95, 2.52, 13.64], [-3.8, 1.22, 14.59], [-1.24, 3.13, 18.01], [-1.88, 1.31, 16.11], [-14.25, 0.83, 18.63], [-0.01, 3.91, 6.82], [-13.09, 2.55, 7.73], [-0.01, 0.89, 8.09], [-13.09, 3.47, 10.01], [-0.01, 0.02, 10.64], [-13.08, 1.56, 11.37], [-0.04, 3.97, 13.24], [-13.07, 2.52, 13.63], [-14.91, 0.88, 14.74], [-12.64, 3.23, 16.82], [-14.6, 4.58, 16.63], [-10.76, 0.93, 18.33], [-3.29, 2.19, 29.03], [-1.78, 1.41, 26.87], [-3.28, 2.18, 24.51], [-1.92, 1.34, 22.26], [-3.3, 2.38, 19.74], [-6.28, 2.19, 29.03], [-4.77, 1.41, 26.87], [-6.27, 2.18, 24.51], [-4.63, 1.36, 22.28], [-6.13, 2.17, 20.39], [-4.78, 4.7, 29.03], [-3.28, 3.91, 26.87], [-4.77, 4.68, 24.51], [-3.26, 3.84, 22.07], [-4.86, 4.88, 19.89], [-9.27, 2.19, 29.03], [-7.76, 1.41, 26.87], [-9.26, 2.18, 24.51], [-7.89, 1.31, 22.43], [-9.11, 0.94, 20.14], [-7.77, 4.7, 29.03], [-6.27, 3.91, 26.87], [-7.76, 4.68, 24.51], [-6.3, 4.08, 22.22], [-7.85, 3.45, 18.97], [-12.26, 2.19, 29.03], [-10.75, 1.41, 26.87], [-12.24, 2.18, 24.51], [-10.73, 1.22, 22.36], [-12.34, 0.93, 20.19], [-10.76, 4.7, 29.03], [-9.26, 3.91, 26.87], [-10.75, 4.68, 24.51], [-9.22, 3.6, 21.69], [-10.79, 3.44, 19.01], [-0.3, 2.19, 29.03], [-13.74, 1.41, 26.87], [-0.29, 2.18, 24.51], [-13.61, 1.32, 22.43], [-0.48, 2.17, 20.36], [-13.75, 4.7, 29.03], [-12.25, 3.91, 26.87], [-13.74, 4.68, 24.51], [-12.24, 3.62, 21.76], [-13.66, 3.43, 19.12], [-1.79, 4.7, 29.03], [-0.29, 3.91, 26.87], [-1.78, 4.68, 24.51], [-0.24, 4.08, 22.2], [-1.68, 4.83, 19.85]], "largest_force_eV_per_A": 0.056}, "notes_on_the_results": {"warnings": ["The joined cell has rearranged, moving an atom of Se in CuSe₂ by 3.7 Å and an atom of Ti in Ti by 1.5 Å, and another search could end elsewhere.", "The crystals have begun to react or mix, and the values include that. These atoms have lost at least half of their shortest bonds to their own crystal, and are bonded to the other: 7 Se of CuSe₂ (from Cu to Ti)."]}, "run_times": ["structure search with the learned potential PET-MAD and D3 (98 atoms): 191 s on 16 vCPUs (Intel Xeon).", "r²SCAN+rVV10 relaxation of a slab in our DFT code, 3 runs (48 to 98 atoms): 53 to 346 s each on 16 vCPUs (AMD EPYC).", "r²SCAN+rVV10 single point of a slab in our DFT code, 3 runs (48 to 98 atoms): 36 to 235 s each on 16 vCPUs (AMD EPYC, Intel Xeon)."]}